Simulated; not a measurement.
{"formula": "Rb2AgBr2Cl2", "space_group": "Pmm2", "property": "relaxed structure and formation energy", "method": {"name": "r²SCAN+rVV10", "program": "dft"}, "notes": ["A learned potential took the relaxation's first steps, and DFT finished it. No distortion of lower symmetry was looked for, except any that an order of spins or orbitals brings, so the crystal may be unstable against one.", "The hull is built from a list of measured and predicted phases of these elements, in the same method. Most of those were relaxed by a learned potential and then loosely by DFT, which in a few left the potential's cell as it was.", "In our tests the cohesive energies of 22 transition metals missed by 0.4 eV per atom on average, and a compound carries its elements' errors in proportion.", "A label such as Rb1 counts that element's sites, in the structure's order.", "The formation energy is relative to bcc Rb, fcc Ag, solid Br₂ and Cl₂ molecules.", "Our list of phases has no other structure of this formula, so none was compared.", "Its gap is called direct or indirect in the zone of the magnetic cell, which is twice as large as the crystal's primitive cell and folds its bands.", "Without a U, the gap in r²SCAN+rVV10 of a compound with moments on an open d shell can be several times too narrow.", "r²SCAN+rVV10 can choose the wrong magnetic order, or give one to a crystal that really has none."], "structure": {"cell": {"a": 4.252, "b": 7.535, "c": 7.539}, "sites": [["Rb", "1a", 0, 0, 0], ["Rb", "1b", 0, 0.5, 0.4571], ["Ag", "1c", 0.5, 0, 0.4834], ["Br", "2h", 0.5, 0.2415, 0.7228], ["Cl", "2h", 0.5, 0.2301, 0.2513]], "relaxed_in": "r²SCAN+rVV10", "before_relaxation": {"source": "a calculated one from the Open Quantum Materials Database", "space_group": "Pmm2", "cell": {"a": 4.483, "b": 7.528, "c": 7.594}, "sites": [["Rb", "1a", 0, 0, 0], ["Rb", "1b", 0, 0.5, 0.4567], ["Ag", "1c", 0.5, 0, 0.4822], ["Br", "2h", 0.5, 0.2442, 0.7233], ["Cl", "2h", 0.5, 0.2332, 0.2487]]}}, "values": {"formation_energy_eV_per_atom": -1.426, "energy_above_hull_meV_per_atom": 50, "cohesive_energy_eV_per_atom": 2.91, "band_gap_eV": 0.56, "gap_is_direct": false, "least_direct_gap_eV": 0.61, "density_g_per_cm3": 3.5, "volume_Å3_per_atom": 34.5, "magnetic_order": "antiferromagnetic", "kind_of_order_is_decided_in_this_method": true, "net_moment_μB_per_formula_unit": 0.0, "dimensions_of_bonding": 3, "is_polar": true, "nearest_neighbours_Å": {"Ag–Cl": 2.46, "Ag–Br": 2.56, "Rb–Cl": 3.33}, "neighbours": {"Rb1": "4 Cl at 3.33 Å and 4 Br at 3.49 Å [RbCl₄Br₄ cube]", "Rb2": "4 Cl at 3.33 Å and 4 Br at 3.51 Å [RbCl₄Br₄ cube]", "Ag": "2 Cl at 2.46 Å and 2 Br at 2.56 Å [AgCl₂Br₂ square]", "Br": "1 Ag at 2.56 Å and 4 Rb (2 at 3.49 and 2 at 3.51 Å)", "Cl": "1 Ag at 2.46 Å and 4 Rb at 3.33 Å"}, "lowest_mixture_of_other_formulas": [{"formula": "Rb3Ag2Br2Cl5", "space_group": "I4/mmm", "share_of_atoms": 0.429, "formation_energy_eV_per_atom": -1.433, "structure_is_from": "Alexandria"}, {"formula": "RbAgBr3", "space_group": "P4mm", "share_of_atoms": 0.357, "formation_energy_eV_per_atom": -1.043, "structure_is_from": "the Materials Project"}, {"formula": "RbCl", "space_group": "Pm-3m", "share_of_atoms": 0.214, "formation_energy_eV_per_atom": -2.282, "structure_is_from": "the Materials Project"}], "energy_above_that_mixture_meV_per_atom": 50}, "notes_on_the_results": {"notes": ["The RbCl in the mixture lies 5 meV per atom below its usual form, which is in space group Fm-3m (COD 9009736)."], "on_the_method": {"known_error": "On compounds with a large volume per atom in our tests, it missed measured formation enthalpies by 0.06 eV per atom and volumes by 1.7% on average. Its competing phases and elements may have used any of our builds. Put on one zero, their energies agreed within 0.13 meV per atom in nine of ten, but about one magnetic run in fifty ended in another state."}}, "run_times": {"relaxation_and_ground_state": ["The learned potential PET-MAD, first guess at the structure, which DFT may not use (7 atoms): 18 s on 4 vCPUs (AMD EPYC).", "r²SCAN+rVV10 single point, 9 runs: from 12 s (7 atoms, 72 k-points, light settings) to 36 s (14 atoms, 40 k-points, spin-polarised, light settings) on 4 vCPUs (Intel Xeon), summing to 3.6 min.", "r²SCAN+rVV10 single point, 7 runs (spin-polarised): from 7 s (14 atoms, 45 k-points, light settings) to 19 s (14 atoms, 48 k-points, light settings) on 16 vCPUs, summing to 82 s.", "r²SCAN+rVV10 relaxation, 2 runs (7 atoms, spin-polarised): 9 s (72 k-points, 6 steps) and 21 s (160 k-points, 5 steps) on 16 vCPUs.", "r²SCAN+rVV10 single point with band energies, 3 runs (14 atoms, 96 k-points, spin-polarised): from 12 s (bands at 17 k-points) to 29 s (bands at 27 k-points) on 16 vCPUs, summing to 64 s.", "Together these used 62 vCPU-minutes."]}}